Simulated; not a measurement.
{"molecule": "NiCl2(PH3)", "what": "The cross section and rate for the ionisation of dichloro(phosphine)nickel by electrons, with its polarisability, in the gas", "formula": "H3Cl2NiP", "ligands": {"PH3": "phosphine"}, "about": "Each species is calculated as one molecule in vacuum, in its lowest form found. Molecules are chosen to fill series, and some have never been made.", "series": ["The ions of MCl2(PH3), in the gas", "The ions of NiCl2L (L neutral), in the gas"], "method": {"structure": "The lowest form found of the neutral, a triplet, from starts that the learned potential OrbMol-v2 proposed. It was relaxed in ωB97X-D3(BJ), in PySCF.", "cross_section": "The binary-encounter-Bethe (BEB) model of Kim and Rudd (Phys. Rev. A 50, 3954), a formula with no fitted constant, on the binding and kinetic energies of Hartree–Fock orbitals from PySCF 2.15.1. Those are in def2-TZVP. The level with the largest share (84%) of the orbital that ωB97X-D3(BJ)'s ion lacks is moved to ωB97M-V's vertical ionisation energy, as is any that lies above that, and the others keep Hartree–Fock's energies, which are often too deep. The rates depend strongly on those levels, so they're rougher than the peak. It's the total over all the ions that a collision gives, but leaves out excitation followed by autoionisation. Orbitals of like energies are listed together. Atoms beyond Ne have that basis uncontracted, and SBKJC core potentials, after Huo and Kim (Chem. Phys. Lett. 319, 576). Ionisation from those cores is left out.", "on_G₀W₀'s_levels": "The same sum, on ωB97X-D3(BJ)'s orbitals in that basis, with their binding energies from PySCF's G₀W₀ (density-fitted, by analytic continuation), and with no level moved. Each estimates a band of the photoelectron spectrum, without spin–orbit coupling, though beyond about 20 eV a real band often breaks up into satellites. Levels that DFT puts deeper than 40 eV only keep DFT's energies, and are marked so. A level's make-up is Löwdin's, in the free atoms' orbitals. Each spin has levels of its own, which only roughly stand for the ion's multiplets.", "dipole_and_polarisability": "ωB97M-V without its VV10 term, in PySCF, with all electrons in x2c-TZVPPall and diffuse functions. The polarisability is the electronic part alone, from the dipole in small static fields."}, "checks_against_measurements": ["On 1 measured peak cross section of a transition metal's compound, BEB on Hartree–Fock's levels is off by 0.30 Å² (2.0%), but that is too few to judge. BEB on G₀W₀'s levels is off by 9.7%.", "The rates, and the cross sections away from the peak, aren't checked.", "On 23 measured first photoelectron bands of transition metals' compounds (mostly closed shells), G₀W₀ is off by a mean of 0.25 eV (2.6%) and at most 0.7 eV, which passes the limit of 5% that was set beforehand. Their deeper levels aren't checked.", "On 16 measured polarisabilities (of hydrides, halides, three metallocenes and OsO4), ωB97M-V is off by a mean of 0.31 Å³ (3.6%), which passes the limit of 6% that was set beforehand, as do its trends. It had no case like this one, so this counts as unchecked."], "doubts": ["Some of these results are doubtful; see the notes after them."], "vertical_ionisation_energy_eV": {"ωB97M-V": 9.82, "PBE0-D3(BJ)": 9.56, "r²SCAN-D4": 9.12, "B2GP-PLYP-D3(BJ)": 10.04, "CCSD(T)": 9.74}, "Hartree–Fock_orbitals_[binding_eV,kinetic_eV,electrons]": [[10.8, 37.4, 1, "moved to the ionisation energy"], [11.4, 35.6, 1], [11.6, 27.7, 1], [11.6, 30.1, 2], [11.9, 22.5, 3], [12.6, 25.5, 3], [12.8, 32.1, 1], [14.4, 29.9, 1], [14.6, 25.5, 1], [16.2, 18.9, 2], [16.2, 22.7, 1], [16.2, 29.0, 1], [17.8, 224.4, 1], [18.2, 212.3, 1], [18.7, 221.1, 1], [20.1, 239.2, 2], [20.5, 236.8, 1], [21.9, 238.3, 2], [25.1, 10.5, 1], [25.3, 16.2, 1], [28.3, 16.0, 3], [28.6, 21.2, 1], [87.3, 125.7, 3], [94.4, 127.6, 3], [133.9, 66.2, 1], [139.9, 66.9, 1]], "BEB_cross_section_Å²": {"10 eV": 0.0106, "12 eV": 0.242, "15 eV": 1.89, "20 eV": 4.98, "30 eV": 9.17, "50 eV": 12.6, "70 eV": 13.3, "100 eV": 12.8, "200 eV": 10.2, "500 eV": 6.15, "1000 eV": 3.79}, "its_peak": {"eV": 72, "Å²": 13.3}, "BEB_rate_coefficient_for_Maxwellian_electrons_m³_per_s": {"kT = 2 eV": {"value": 2.6e-16, "with_the_methods'_highest_and_lowest_ionisation_energies": [2.5e-16, 3e-16]}, "kT = 3 eV": {"value": 2.4e-15, "with_the_methods'_highest_and_lowest_ionisation_energies": [2.4e-15, 2.6e-15]}, "kT = 5 eV": {"value": 1.7e-14, "with_the_methods'_highest_and_lowest_ionisation_energies": [1.7e-14, 1.8e-14]}, "kT = 10 eV": {"value": 9.2e-14, "with_the_methods'_highest_and_lowest_ionisation_energies": [9.1e-14, 9.4e-14]}}, "on_G₀W₀'s_levels": {"G₀W₀_levels_[binding_eV,kinetic_eV,electrons,make-up]": [[9.9, 62.7, 1, "56% Cl 3p, 23% P 3p"], [10.2, 67.3, 1, "85% Cl 3p"], [10.7, 53.5, 1, "90% Cl 3p"], [10.9, 42.6, 1, "95% Cl 3p"], [11.0, 25.0, 1, "96% Cl 3p"], [11.2, 35.6, 2, "88% Cl 3p"], [11.4, 23.8, 1, "98% Cl 3p"], [11.4, 126.9, 1, "48% Ni 3d, 39% Cl 3p"], [11.6, 227.4, 1, "96% Ni 3d"], [11.7, 31.4, 2, "88% Cl 3p"], [12.0, 27.1, 1, "95% Cl 3p"], [12.7, 72.3, 1, "51% P 3p, 27% Ni 3d"], [12.8, 118.1, 1, "41% Ni 3d, 25% P 3p"], [12.9, 178.8, 1, "76% Ni 3d"], [13.1, 227.8, 1, "93% Ni 3d"], [13.8, 96.1, 1, "38% Cl 3p, 38% Ni 3d"], [13.9, 173.7, 1, "70% Ni 3d"], [14.3, 138.9, 1, "56% Ni 3d"], [14.7, 226.1, 1, "92% Ni 3d"], [14.9, 197.1, 1, "81% Ni 3d"], [15.5, 56.5, 1, "39% P 3p, 36% H 1s"], [15.6, 20.6, 1, "48% H 1s, 46% P 3p"], [15.6, 27.1, 1, "45% P 3p, 45% H 1s"], [15.6, 34.7, 1, "44% H 1s, 44% P 3p"], [22.8, 11.1, 2, "58% P 3s, 36% H 1s"], [23.9, 16.0, 4, "92% Cl 3s"], [75.4, 125.4, 3, "100% Ni 3p", "DFT's"], [78.1, 126.6, 3, "100% Ni 3p", "DFT's"], [116.4, 66.0, 1, "99% Ni 3s", "DFT's"], [119.0, 66.4, 1, "99% Ni 3s", "DFT's"]], "BEB_cross_section_Å²": {"10 eV": 0.00245, "12 eV": 0.474, "15 eV": 2.29, "20 eV": 5.42, "30 eV": 9.77, "50 eV": 13.4, "70 eV": 14.3, "100 eV": 14.1, "200 eV": 11.6, "500 eV": 7.13, "1000 eV": 4.43}, "its_peak": {"eV": 78, "Å²": 14.3}, "BEB_rate_coefficient_for_Maxwellian_electrons_m³_per_s": {"kT = 2 eV": 3.3e-16, "kT = 3 eV": 2.9e-15, "kT = 5 eV": 1.9e-14, "kT = 10 eV": 9.9e-14}, "agreement": "Its first level, at 9.94 eV, is 1% above ωB97M-V's vertical ionisation energy without its spin–orbit shift. Its peak is 8% above that on Hartree–Fock's levels, and its rate at kT = 3 eV is 18% above theirs."}, "in_ωB97M-V": {"dipole_moment_D": 4.84, "mean_polarisability_Å³": 12.5}, "atoms_in_ωB97X-D3(BJ)_Å": "Ni 0.000 0.000 0.000; Cl -0.565 -0.731 1.921; Cl -0.096 0.381 -2.087; P 2.134 0.700 0.581; H 2.948 1.382 -0.337; H 2.237 1.546 1.696; H 3.005 -0.326 0.980", "notes_on_the_results": {"doubts": ["In ωB97M-V, NiCl2(PH3)⁺ at the neutral's structure is a mixture of spins (⟨S²⟩ is 1.01, against 0.75 for a pure doublet), and no energy is corrected for that.", "In B2GP-PLYP-D3(BJ), NiCl2(PH3)⁺ at the neutral's structure slid away from the electronic state that it started in."]}, "run_times": ["ωB97X-D3(BJ) relaxations of a neutral species, with its vibrations, and its single points in four functionals and with spin–orbit coupling, and its ions at that structure, its Hartree–Fock orbitals and its dipole in small fields, in PySCF (7 atoms): 1,513 s on 4 vCPUs (AMD EPYC).", "ωB97X-D3(BJ) single points of a neutral and its cation, with the neutral's Hartree–Fock orbitals and G0W0 levels, in PySCF (7 atoms): 114 s on 4 vCPUs (Intel Xeon)."]}